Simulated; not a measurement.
{"material": "amorphous SiO₂/largely crystalline HfO₂ with an oxide layer of 75% Y and 25% Lu", "family": "dipole layers between amorphous silica and largely crystalline hafnia", "design": {"dopant": "Y", "codopant": "Lu", "share": 25}, "added_cations_1e14_per_cm2": {"Lu": 1.81, "Y": 5.44}, "method": "Learned potentials made this structure. NEP89 quenched the two films, and PET-MAD relaxed them, and then, with every mass set to 25 u, melted the middle of the stack at 5000 K, held it at 3200 K for 4.5 ps, cooled it to 1400 K in 9 ps and then to 100 K, and relaxed it. r²SCAN at 500 eV (PAW, Γ point, dipole correction) then relaxed it for up to 12 steps, towards 0.12 eV/Å. Atoms tagged 0 stayed where the potentials put them, and those tagged 2 moved as one body. The undoped stacks' and crystalline oxides' values were calculated beforehand in the DFT code, with the same PAW files. A threshold shift is the vacuum step of a blank, which is the same stack with a layer of HfO₂, less this stack's.", "check_against_measurements": "This method missed its check: for six elements, differences between mean shifts were 0.32 V off, where 0.25 was allowed and predicting no change gives 0.44. That supports a large change's direction, and not its size. The other quantities are unchecked. No measured shift was compared for Lu. Measured with Y alone, in other stacks: −0.14 V for 0.1 nm of its oxide, and −0.22 V for 0.7 nm (Zheng et al., IEEE Transactions on Electron Devices, 2022).", "limits": "There is no silicon channel, gate metal or fixed charge, and the layer was put at the interface by hand. The potentials have no explicit long-range electrostatics. PET-MAD's energies favour large dipoles more than r²SCAN's do, so it probably exaggerates differences between layers. The slab's free faces can set its gap. The melt's height is fixed by an assumed volume for each oxide, which the added thickness mostly repeats.", "note": "This is one small glass. Its step scatters from glass to glass by 0.6 to 1.2 V, depending on the layer, so only the mean of many is a prediction. A state's shares are as the DFT code divides it among the atoms, and another division would give other shares.", "zero_of_the_shifts": "The blank only adds HfO₂ to HfO₂, which should shift nothing, yet its vacuum step lies 0.26 ± 0.05 V from that of the stack with no layer, for an unknown cause. So the zero of these shifts is unsure by about that much, and those from the blank were mostly more negative than the measured ones.", "threshold_shift_of_all_cells_V": {"mean": -0.288, "standard_error": 0.077, "cells": 128, "mean_from_the_stack_with_no_layer": -0.024}, "r2SCAN": {"vacuum_step_hafnia_less_silica_eV": -2.449, "slab_gap_eV": 3.199, "highest_filled_state_shares": {"Si": 0.04, "O": 0.95, "Hf": 0.0, "Y": 0.01, "Lu": 0.0}, "lowest_empty_state_shares": {"Si": 0.0, "O": 0.4, "Hf": 0.59, "Y": 0.0, "Lu": 0.0}, "threshold_shift_V": 0.608, "largest_force_left_eV_per_angstrom": 0.08, "dopants": {"Lu": {"effective_coordination_number": 4.97, "oxygen_bond_angstrom": 2.19, "share_of_its_oxygens_on_Si": 0.7, "share_of_its_oxygens_on_Hf": 0.3}, "Y": {"effective_coordination_number": 5.39, "oxygen_bond_angstrom": 2.269, "share_of_its_oxygens_on_Si": 0.61, "share_of_its_oxygens_on_Hf": 0.46}}, "Si_O_Si_bridges": 39, "oxygens_on_one_Si": 18, "O_O_bonds": 0}, "structure_from_the_learned_potentials": {"cell_angstrom": [10.5, 10.5, 29.0], "elements": "Si O O O O Si Si O O O Si O Si O O Si Si O Si Si O O O O O O O Si O O Si O O O O O O O Si O Si Si O O Si O Si O O O O Si O O O O Si O O O Si O O Si O O Si O O Si Si Si O O O O Hf O O Hf Hf O O O O O Hf O O O O O Hf O O O Hf O O O O O O Hf O O Hf Hf Hf O O O O O Hf O O Hf Hf Hf O O Hf O O Hf O O O O Hf Hf O O Hf O Hf O Hf Hf O Hf Hf O Y Y O Y Y Y O O Lu O O O O Y O O O O Lu O", "tags": "11111010010010001101010101001101001111001001101010010010000111100101101111211121121112111212112221221111212212122111111222222121212211222212222211111111111111111111", "positions_angstrom": [[9.618, 0.895, 14.705], [7.447, 6.562, 15.216], [2.892, 8.527, 11.004], [9.909, 7.166, 14.649], [8.459, 1.135, 10.58], [1.683, 9.349, 5.774], [9.047, 7.127, 9.384], [3.358, 4.165, 8.37], [4.925, 0.256, 5.532], [8.498, 8.515, 9.886], [9.61, 0.079, 5.958], [5.833, 0.377, 7.998], [3.128, 1.975, 11.204], [0.012, 7.313, 8.65], [5.95, 8.423, 5.202], [5.747, 9.278, 8.268], [8.668, 2.508, 9.85], [1.798, 2.846, 11.404], [7.364, 8.308, 6.046], [4.778, 9.628, 15.539], [2.105, 6.207, 7.617], [10.317, 4.36, 12.025], [8.967, 1.576, 5.78], [0.443, 8.245, 16.743], [4.511, 8.769, 7.323], [5.304, 8.742, 9.753], [7.072, 8.589, 7.63], [4.584, 9.181, 5.729], [9.271, 0.892, 13.195], [2.668, 0.486, 11.798], [1.116, 0.447, 8.079], [4.014, 9.468, 14.112], [8.209, 4.13, 6.47], [3.106, 8.949, 5.051], [5.024, 7.586, 17.96], [1.531, 5.045, 10.007], [8.004, 3.806, 10.781], [4.28, 2.592, 12.14], [8.014, 2.541, 6.702], [8.266, 6.064, 8.371], [4.042, 3.549, 13.466], [0.682, 6.831, 7.246], [0.907, 7.991, 6.168], [8.016, 8.217, 13.059], [8.852, 4.947, 11.603], [1.533, 2.036, 8.064], [0.089, 8.609, 15.19], [8.243, 2.182, 8.274], [9.221, 6.22, 10.723], [2.145, 10.183, 7.086], [6.48, 2.259, 6.295], [1.8, 9.748, 10.976], [10.131, 0.107, 7.516], [10.202, 5.732, 6.59], [8.671, 5.836, 17.927], [7.892, 6.78, 5.877], [8.597, 5.654, 6.821], [3.987, 2.076, 7.104], [8.492, 9.428, 5.639], [10.219, 3.085, 9.755], [0.715, 3.856, 10.765], [3.776, 6.478, 9.623], [5.248, 0.705, 15.642], [5.31, 1.259, 6.736], [0.48, 10.253, 5.08], [3.594, 1.884, 9.682], [3.064, 2.584, 8.302], [1.422, 10.375, 9.549], [5.453, 3.833, 14.317], [2.675, 5.5, 8.937], [4.284, 7.727, 10.545], [8.402, 6.983, 13.948], [3.631, 2.328, 19.254], [3.615, 4.079, 17.159], [1.927, 9.233, 22.135], [1.898, 9.111, 19.021], [5.39, 6.465, 19.745], [7.09, 7.568, 19.45], [8.926, 9.233, 22.134], [10.363, 9.482, 18.278], [1.706, 7.169, 19.951], [3.678, 8.907, 23.948], [2.003, 6.141, 18.243], [10.27, 8.019, 19.667], [7.234, 0.214, 20.31], [1.923, 1.261, 21.934], [7.048, 7.354, 17.162], [6.202, 8.925, 15.984], [6.322, 2.465, 17.665], [5.426, 3.982, 22.134], [0.046, 0.216, 20.271], [8.927, 3.985, 22.137], [2.489, 4.042, 18.809], [5.494, 10.484, 18.359], [3.676, 1.214, 23.888], [0.175, 6.466, 23.898], [3.678, 10.346, 22.417], [0.887, 3.884, 17.076], [7.177, 6.465, 23.893], [1.928, 3.985, 22.132], [1.143, 0.681, 17.823], [6.0, 5.434, 17.884], [3.757, 0.05, 20.288], [5.449, 1.41, 19.747], [0.179, 3.655, 23.947], [9.088, 0.586, 18.162], [5.426, 7.761, 23.524], [0.176, 10.348, 22.418], [3.946, 9.192, 18.622], [7.175, 3.656, 23.949], [9.08, 3.054, 18.506], [0.176, 8.909, 23.947], [8.924, 1.262, 21.937], [1.072, 2.762, 19.476], [10.431, 2.177, 17.171], [3.692, 5.085, 20.168], [0.22, 5.591, 20.301], [7.332, 4.016, 18.548], [8.86, 6.588, 19.829], [8.926, 7.762, 23.524], [8.928, 6.513, 21.94], [3.678, 6.465, 23.896], [5.426, 2.51, 23.523], [5.424, 1.26, 21.937], [0.176, 1.215, 23.89], [1.918, 1.013, 19.746], [7.175, 8.906, 23.948], [3.748, 7.71, 20.079], [5.424, 6.508, 21.94], [4.856, 7.197, 11.957], [8.926, 2.51, 23.523], [1.926, 7.762, 23.528], [8.749, 1.73, 15.836], [7.202, 5.22, 20.284], [0.177, 5.1, 22.425], [5.427, 9.232, 22.132], [3.677, 5.099, 22.422], [7.177, 1.214, 23.894], [8.724, 1.494, 19.938], [7.177, 5.097, 22.422], [1.925, 6.513, 21.943], [1.927, 2.51, 23.52], [7.178, 10.348, 22.42], [3.676, 3.656, 23.948], [7.255, 0.219, 16.871], [8.859, 9.802, 11.606], [0.511, 9.371, 11.778], [2.971, 7.384, 13.616], [3.761, 6.191, 16.623], [0.371, 5.924, 16.599], [1.38, 9.012, 14.345], [4.688, 6.868, 14.839], [4.862, 2.739, 16.09], [3.648, 5.049, 13.047], [2.03, 6.362, 15.343], [3.58, 9.338, 16.63], [8.148, 5.557, 13.002], [2.379, 0.513, 14.129], [7.029, 2.708, 20.091], [9.492, 9.814, 15.28], [8.412, 8.729, 17.529], [3.233, 2.562, 14.49], [5.761, 5.875, 13.436], [0.613, 1.391, 15.207]]}, "structure_after_r2SCAN": {"cell_angstrom": [10.5, 10.5, 29.0], "elements": "Si O O O O Si Si O O O Si O Si O O Si Si O Si Si O O O O O O O Si O O Si O O O O O O O Si O Si Si O O Si O Si O O O O Si O O O O Si O O O Si O O Si O O Si O O Si Si Si O O O O Hf O O Hf Hf O O O O O Hf O O O O O Hf O O O Hf O O O O O O Hf O O Hf Hf Hf O O O O O Hf O O Hf Hf Hf O O Hf O O Hf O O O O Hf Hf O O Hf O Hf O Hf Hf O Hf Hf O Y Y O Y Y Y O O Lu O O O O Y O O O O Lu O", "tags": "11111010010010001101010101001101001111001001101010010010000111100101101111211121121112111212112221221111212212122111111222222121212211222212222211111111111111111111", "positions_angstrom": [[9.634, 0.703, 14.686], [7.468, 6.32, 15.121], [2.868, 8.469, 10.974], [9.925, 6.958, 14.532], [8.526, 1.066, 10.553], [1.683, 9.349, 5.774], [9.063, 7.081, 9.388], [3.358, 4.165, 8.37], [4.925, 0.256, 5.532], [8.447, 8.423, 9.923], [9.61, 0.079, 5.958], [5.833, 0.377, 7.998], [3.162, 1.89, 11.173], [0.012, 7.313, 8.65], [5.95, 8.423, 5.202], [5.747, 9.278, 8.268], [8.711, 2.444, 9.829], [1.872, 2.817, 11.399], [7.364, 8.308, 6.046], [4.815, 9.334, 15.422], [2.105, 6.207, 7.617], [10.346, 4.283, 12.025], [8.967, 1.576, 5.78], [0.48, 7.917, 16.637], [4.511, 8.769, 7.323], [5.298, 8.74, 9.758], [7.072, 8.589, 7.63], [4.584, 9.181, 5.729], [9.157, 0.743, 13.219], [2.67, 0.415, 11.759], [1.116, 0.447, 8.079], [4.045, 9.241, 13.995], [8.209, 4.13, 6.47], [3.106, 8.949, 5.051], [5.027, 7.205, 17.821], [1.547, 5.031, 10.028], [8.035, 3.729, 10.729], [4.37, 2.429, 12.089], [8.014, 2.541, 6.702], [8.266, 6.064, 8.371], [4.083, 3.361, 13.411], [0.682, 6.831, 7.246], [0.907, 7.991, 6.168], [8.004, 8.104, 13.067], [8.89, 4.856, 11.538], [1.533, 2.036, 8.064], [0.122, 8.368, 15.11], [8.243, 2.182, 8.274], [9.307, 6.131, 10.688], [2.145, 10.183, 7.086], [6.48, 2.259, 6.295], [1.777, 9.693, 10.95], [10.131, 0.107, 7.516], [10.202, 5.732, 6.59], [8.698, 5.494, 17.789], [7.892, 6.78, 5.877], [8.597, 5.654, 6.821], [3.987, 2.076, 7.104], [8.492, 9.428, 5.639], [10.269, 3.021, 9.762], [0.763, 3.803, 10.763], [3.794, 6.467, 9.59], [5.295, 0.412, 15.553], [5.31, 1.259, 6.736], [0.48, 10.253, 5.08], [3.606, 1.834, 9.649], [3.064, 2.584, 8.302], [1.401, 10.342, 9.539], [5.472, 3.679, 14.287], [2.675, 5.5, 8.937], [4.281, 7.704, 10.524], [8.404, 6.825, 13.874], [3.611, 1.962, 19.167], [3.638, 3.714, 17.083], [1.955, 8.846, 21.996], [1.936, 8.759, 18.919], [5.402, 6.088, 19.608], [7.108, 7.188, 19.33], [8.954, 8.846, 21.995], [10.384, 9.129, 18.17], [1.759, 6.808, 19.818], [3.705, 8.52, 23.809], [2.051, 5.81, 18.099], [10.312, 7.636, 19.54], [7.262, -0.153, 20.174], [1.951, 0.873, 21.795], [7.061, 7.034, 17.059], [6.231, 8.626, 15.888], [6.31, 2.078, 17.624], [5.454, 3.594, 21.995], [0.075, -0.17, 20.153], [8.955, 3.598, 21.998], [2.473, 3.678, 18.686], [5.54, 10.097, 18.25], [3.704, 0.827, 23.749], [0.203, 6.079, 23.76], [3.706, 9.959, 22.278], [0.925, 3.594, 16.998], [7.204, 6.078, 23.754], [1.955, 3.598, 21.993], [1.186, 0.284, 17.677], [6.025, 5.064, 17.744], [3.797, -0.328, 20.154], [5.466, 1.05, 19.605], [0.207, 3.268, 23.808], [9.136, 0.256, 18.068], [5.454, 7.374, 23.385], [0.203, 9.961, 22.279], [3.985, 8.825, 18.483], [7.203, 3.268, 23.81], [9.09, 2.737, 18.438], [0.203, 8.522, 23.808], [8.952, 0.874, 21.798], [1.04, 2.323, 19.243], [10.499, 1.87, 17.157], [3.701, 4.723, 20.043], [0.268, 5.194, 20.152], [7.343, 3.654, 18.451], [8.902, 6.218, 19.682], [8.954, 7.374, 23.386], [8.955, 6.125, 21.801], [3.706, 6.078, 23.757], [5.454, 2.122, 23.384], [5.452, 0.873, 21.798], [0.204, 0.828, 23.751], [1.953, 0.6, 19.602], [7.202, 8.519, 23.809], [3.789, 7.35, 19.963], [5.452, 6.121, 21.801], [4.833, 7.109, 11.92], [8.954, 2.123, 23.384], [1.953, 7.375, 23.389], [8.78, 1.507, 15.841], [7.231, 4.849, 20.158], [0.205, 4.713, 22.286], [5.455, 8.844, 21.993], [3.705, 4.712, 22.284], [7.205, 0.827, 23.756], [8.735, 1.142, 19.824], [7.205, 4.71, 22.283], [1.953, 6.125, 21.804], [1.954, 2.123, 23.381], [7.206, 9.961, 22.282], [3.704, 3.269, 23.809], [7.302, -0.107, 16.769], [8.833, 9.731, 11.596], [0.507, 9.348, 11.799], [2.963, 7.168, 13.52], [3.774, 5.818, 16.471], [0.39, 5.608, 16.447], [1.421, 8.768, 14.282], [4.684, 6.692, 14.767], [4.937, 2.453, 15.989], [3.684, 4.854, 12.971], [2.046, 6.035, 15.204], [3.617, 9.044, 16.512], [8.118, 5.444, 12.893], [2.41, 0.28, 14.062], [7.034, 2.345, 20.005], [9.562, 9.604, 15.255], [8.439, 8.394, 17.427], [3.285, 2.338, 14.413], [5.775, 5.73, 13.336], [0.646, 1.179, 15.131]]}, "run_times": ["melt and quench of 2 cells with the learned potential PET-MAD, 64 runs (164 atoms): 2,551 to 5,134 s each on 4 vCPUs (AMD EPYC, Intel Xeon).", "r²SCAN relaxation, 128 runs (164 atoms): 140 to 786 s each on 16 vCPUs (AMD EPYC, Intel Xeon).", "HSE06 single point, 4 runs (164 atoms): 558 to 772 s each on 16 vCPUs (AMD EPYC)."]}